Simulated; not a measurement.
{"title": "First ligand exchange, on α-cristobalite SiO₂(101) with 4.9 single silanols per nm²: SiH₂Me₂ binds at O–H and loses H as H₂", "sort": "first ligand exchange", "process": "Steps of this sort occur in a precursor's half-cycle of atomic layer deposition. These molecules and this surface are one of many combinations that were calculated for comparison, and need not be a working process.", "equation": "O–H* + SiH₂Me₂ → O–SiHMe₂* + H₂", "notation": "A star marks what is bound to the surface. Me is methyl.", "surface": "α-cristobalite SiO₂(101) with 4.9 single silanols per nm²", "molecules": ["SiH₂Me₂, dimethylsilane", "H₂, hydrogen"], "series": [{"series": "on several surfaces: SiH₂Me₂ binds at X–H and loses H as H₂", "what_changes": "the surface", "here": "α-cristobalite SiO₂(101) with 4.9 single silanols per nm²"}, {"series": "on α-cristobalite SiO₂(101) with 4.9 single silanols per nm²: SiMe₂L₂ binds at O–H and loses L as HL", "what_changes": "the ligand L", "here": "H"}, {"series": "on α-cristobalite SiO₂(101) with 4.9 single silanols per nm²: a precursor of Si binds at O–H and loses H as H₂", "what_changes": "the rest of the precursor", "here": "SiH₂Me₂"}, {"series": "on α-cristobalite SiO₂(101) with 4.9 single silanols per nm²: SiH₂Me₂ binds at O–H and loses L as HL", "what_changes": "which ligand L reacts", "here": "H"}], "method": {"slab": "The slab was cut from the bulk crystal, with two sheets of tetrahedra. Its lowest layers are held at the bulk's places, and their cut bonds are capped with H. Its top was annealed with the learned potential PET-MAD-S 1.6, and r²SCAN+rVV10 then chose among several forms. The cell has r²SCAN+rVV10's own lattice constants. For this record DFT relaxed all but the 40 held atoms of the slab's 112 (Si₃₂H₁₆O₆₄), in a periodic cell of 12.86 by 12.86 Å at 99° (1.63 nm²) that is 25 Å high. Any DFT that went into making the slab beforehand, as for its lattice constants, was done in our DFT code, another plane-wave PAW code.", "dft": "Plane-wave PAW DFT in VASP 6.6.1, with a cutoff of 500 eV, the Γ point alone, Gaussian smearing of 0.01 eV and a dipole correction. Each gas is one molecule in a box, at the same cutoff. The PAW datasets are VASP's C_GW_new, H_GW, O_GW_new and Si, whose projectors are applied in real space on slabs. Structures were converged on r²SCAN+rVV10's own forces, to 0.03 eV/Å unless a doubt says otherwise, by our optimiser, in which a learned potential only chooses the next point. Each energy is then a single point from a fresh start, with its total moment held at a whole number. Where a closed shell on a slab had orbitals that polarise easily, or a narrow gap, a start with opposed moments was tried too, and a triplet if that won, if the gap was narrow or, in r²SCAN+rVV10, if one atom had filled and empty levels close together. A molecule with a small gap was tried at other total moments. Other methods began from r²SCAN+rVV10's moments, and on a slab kept an open shell's total. The lowest state is given, and that search can miss a lower one. The values in HSE06-D3(BJ), rev-vdW-DF2 and RPBE are such single points on r²SCAN+rVV10's structures, and not those methods' own minima or saddles. RPBE has no dispersion term, so can put a state that dispersion binds, as it does a large adsorbed molecule, far too high. Short launches in RPBE start each run, seed its spins, and print the charges of r²SCAN+rVV10's orbitals, which they then hold still. Their energies and forces, of which VASP can warn, aren't used.", "search": "Paths were searched with the potential PET-MAD (PET-MAD-S 1.6, learned from r²SCAN without spin), with D3(BJ) added. From 8 choices of reacting atoms it relaxed 224 poses with the bonds half made, tried to climb from 32 of them to saddles, and drove the bonds from 20 other starts, and found 52 paths, repeats included. The choices were of these sorts: at an OH bonded to one Si, with that group's own hydrogen; at an OH bonded to one Si, whose proton is passed on by an OH bonded to one Si. A second learned potential made 190 further searches for saddles and relaxed 200 poses of the adsorbed gas. 9 of the lowest paths were then tried in DFT. The record gives one that runs downhill from the gas if there is one, and otherwise the lowest, preferring those without side reactions. Each saddle has a negative curvature in DFT, and was followed down on both sides. A lower path, or another reaction altogether, may exist. Any barrier between the gas and the path's start wasn't searched for in DFT.", "clusters": "A value “on a cluster” is the slab's in HSE06-D3(BJ), plus the named method's less HSE06-D3(BJ)'s on C2H12OSi2, which is cut from each structure around the reacting atoms, with H on its 3 cut bonds. A gas is its own cluster. Those runs are PySCF's, all-electron and scalar-relativistic (X2C), with density fitting and no counterpoise correction. The functionals are in x2c-TZVPPall with added diffuse functions, and the VV10 and rVV10 terms are evaluated on densities that were converged without them. CCSD(T) is on restricted Hartree–Fock orbitals in x2c-TZVPPall, with a frozen core, and without the empty natural orbitals that MP2 and HSE06 hardly fill. MP2 adds those orbitals and the step to x2c-QZVPPall with diffuse functions, without extrapolating. Whatever the cluster leaves out, such as most of a molecule's binding by dispersion, stays the hybrid's. As a test of the cut, the change from r²SCAN+rVV10 to HSE06-D3(BJ) in the barrier differs by 0.03 eV between cluster and slab, or 2% of that value. In six other cases, ωB97M-V's values on a cluster lay a mean 0.07 eV (6%) from its values on the whole slab in our DFT code, mostly binding more, and 0.19 eV (25%) for one adsorption.", "zero_point_terms": "They are harmonic, from the vibrations of 14 atoms at and around the reacting bonds, with all the others held. Each is for r²SCAN+rVV10's own states, and needn't suit a method whose value is between others. DFT's are from central differences of 0.03 Å, which soften the turning of an X–H, so that a free H₂'s or HF's reads up to about 200i cm⁻¹. "}, "known_errors": ["This sort of step missed our check against measurements. Against 4 measured apparent activation energies, of silanes with silica's OH and of water with Al–CH₃, with zero-point terms added, r²SCAN+rVV10 was off by 0.27 eV on average (31% of their mean size), and too low in 2. On the same structures the error was 0.26 eV (30%) in HSE06-D3(BJ), 0.28 eV (33%) in rev-vdW-DF2, 0.48 eV (56%) in RPBE. Of 5 differences over 0.3 eV between those cases, r²SCAN+rVV10 had the right sign in 3, and was off by 0.45 eV (55%) on average. One reference was measured in supercritical CO₂, and one is our slope through two measured rates. No barrier of a metal precursor, or on a nitride, was checked. As a rough test of energies, one molecule's ligand exchanges in r²SCAN+rVV10 released this share of a whole cycle's measured heat, which includes the film's condensation: 72% for Al₂O₃. These checks, and any counts of repeated searches, are from calculations in our DFT code, another code. On our DFT code's structures for 81 cases, VASP's barriers and energies differed from that code's by a mean 0.016 eV in r²SCAN+rVV10 (1.4% of their mean size), by 0.009 eV or less in HSE06-D3(BJ) and RPBE (under 1%), and by 0.031 eV in rev-vdW-DF2 (3%). In the 38 quickest of 64 cases that were repeated whole, r²SCAN+rVV10's values differed by a median 0.013 eV (1%). But three of those searches ended with another path or site, and had values up to fourfold, or 1.5 eV, apart.", "In 97 random steps of this kind, searched with one potential, a second search with twice the tries found a path more than 0.1 eV lower, or one with no barrier, in 16, where barriers averaged 0.9 eV. Three slower ones hadn't ended, and neither search can find a mechanism that wasn't among its routes.", "In our DFT code, a finer k-mesh moved barriers and reaction energies by under 0.01 eV on average (under 1%), and by 0.17 eV at most.", "Energies are electronic ones, extrapolated to no smearing, with no zero-point, thermal or entropy terms and no spin–orbit coupling. They hold for this slab and coverage, and the slab's size wasn't varied for this case."], "reacting_bonds": {"site_and_mechanism": "at an OH bonded to one Si, with that group's own hydrogen", "bonds_to_form": ["H102–H114", "Si113–O98"], "bonds_to_break": ["O98–H102", "Si113–H114"]}, "outcome": "One saddle was found on the path.", "values": [{"quantity": "barrier", "definition": "The energy of the saddle less that of the path's start.", "eV": {"r²SCAN+rVV10": 1.58, "CCSD(T) on a cluster": 1.79, "HSE06-D3(BJ)": 1.68, "rev-vdW-DF2": 1.52, "RPBE": 1.7, "ωB97M-V on a cluster": 1.72}, "agreement": "The slab's 3 methods with dispersion span 0.16 eV, or 10% of r²SCAN+rVV10's value.", "zero_point_term_to_add_eV": {"r²SCAN+rVV10": -0.08}}, {"quantity": "saddle's energy from the gas", "definition": "The energy of the saddle less that of the reactants apart. It's negative where the saddle lies below the gas's level.", "eV": {"r²SCAN+rVV10": 1.18, "CCSD(T) on a cluster": 1.39, "HSE06-D3(BJ)": 1.23, "rev-vdW-DF2": 1.15, "RPBE": 1.89, "ωB97M-V on a cluster": 1.31}, "agreement": "The slab's 3 methods with dispersion agree on the sign, and span 0.08 eV, or 7% of r²SCAN+rVV10's value. RPBE, without dispersion, has the same sign as r²SCAN+rVV10.", "zero_point_term_to_add_eV": {"r²SCAN+rVV10": -0.06}}, {"quantity": "reverse barrier", "definition": "The energy of the saddle less that of the path's end.", "eV": {"r²SCAN+rVV10": 2.45, "CCSD(T) on a cluster": 2.75, "HSE06-D3(BJ)": 2.5, "rev-vdW-DF2": 2.36, "RPBE": 2.47, "ωB97M-V on a cluster": 2.65}, "agreement": "The slab's 3 methods with dispersion span 0.14 eV, or 6% of r²SCAN+rVV10's value.", "zero_point_term_to_add_eV": {"r²SCAN+rVV10": 0.07}}, {"quantity": "largest rise", "definition": "Each method's own largest rise from one state to a later one, between the reactants and the products, among the states that it calculated. In r²SCAN+rVV10 it's from the path's start to the saddle.", "eV": {"r²SCAN+rVV10": 1.58, "CCSD(T) on a cluster": 1.79, "HSE06-D3(BJ)": 1.68, "rev-vdW-DF2": 1.52, "RPBE": 1.89, "ωB97M-V on a cluster": 1.72}, "agreement": "The slab's 3 methods with dispersion span 0.16 eV, or 10% of r²SCAN+rVV10's value.", "zero_point_term_to_add_eV": {"r²SCAN+rVV10": -0.08}}, {"quantity": "adsorption energy", "definition": "The energy of the path's start less that of the reactants apart. It's negative where the gas binds, before it reacts. Only places near the reacting sites were searched.", "eV": {"r²SCAN+rVV10": -0.4, "CCSD(T) on a cluster": -0.4, "HSE06-D3(BJ)": -0.46, "rev-vdW-DF2": -0.37, "RPBE": 0.19, "ωB97M-V on a cluster": -0.42}, "agreement": "The slab's 3 methods with dispersion agree on the sign, and span 0.09 eV, or 23% of r²SCAN+rVV10's value. RPBE, without dispersion, has the opposite sign to r²SCAN+rVV10.", "zero_point_term_to_add_eV": {"r²SCAN+rVV10": 0.02}}, {"quantity": "reaction energy", "definition": "The energy of the products apart less that of the reactants apart. It's negative where the step releases energy. The surface after was relaxed from this path's end, and may not be in its lowest form.", "eV": {"r²SCAN+rVV10": -1.23, "CCSD(T) on a cluster": -1.31, "HSE06-D3(BJ)": -1.2, "rev-vdW-DF2": -1.16, "RPBE": -0.61, "ωB97M-V on a cluster": -1.29}, "agreement": "The slab's 3 methods with dispersion agree on the sign, and span 0.07 eV, or 6% of r²SCAN+rVV10's value. RPBE, without dispersion, has the same sign as r²SCAN+rVV10.", "zero_point_term_to_add_eV": {"r²SCAN+rVV10": -0.18}}, {"quantity": "reaction energy before anything leaves", "definition": "The energy of the path's end less that of the reactants apart.", "eV": {"r²SCAN+rVV10": -1.27, "CCSD(T) on a cluster": -1.37, "HSE06-D3(BJ)": -1.27, "rev-vdW-DF2": -1.21, "RPBE": -0.58, "ωB97M-V on a cluster": -1.34}, "agreement": "The slab's 3 methods with dispersion agree on the sign, and span 0.06 eV, or 5% of r²SCAN+rVV10's value. RPBE, without dispersion, has the same sign as r²SCAN+rVV10.", "zero_point_term_to_add_eV": {"r²SCAN+rVV10": -0.13}}, {"quantity": "desorption energy of what leaves", "definition": "The energy of the products apart less that of the path's end. It includes the surface's relaxation afterwards, and no barrier to it was searched for.", "eV": {"r²SCAN+rVV10": 0.04, "CCSD(T) on a cluster": 0.06, "HSE06-D3(BJ)": 0.07, "rev-vdW-DF2": 0.05, "RPBE": -0.04, "ωB97M-V on a cluster": 0.06}, "agreement": "The slab's 3 methods with dispersion agree on the sign, and span 0.03 eV. RPBE, without dispersion, has the opposite sign to r²SCAN+rVV10.", "zero_point_term_to_add_eV": {"r²SCAN+rVV10": -0.06}}], "rate_constants": {"about": "log₁₀ of rates in s⁻¹ over one saddle at one site, by harmonic transition-state theory. Each takes its method's energies, and r²SCAN+rVV10's quantum vibrations of the atoms that the zero-point terms cover, with those under 50 cm⁻¹ raised to that. The spread is that of the methods with dispersion. It isn't the whole error, since tunnelling, other paths, anharmonic motion and the other atoms' entropy are left out. None is given where a barrier is too low for the theory, or from a molecule that the method binds by under 3kT. They haven't been checked against measurements, and aren't rates of growth or etching.", "tables": [{"of": "From the gas over the saddle. It's for a free site and an ideal gas at 1 Torr, and holds while adsorbed molecules mostly desorb again. None is given where they would mostly fill the site.", "rates": [{"celsius": 100, "log10_per_second": {"r²SCAN+rVV10": -14.5, "CCSD(T) on a cluster": -17.2, "HSE06-D3(BJ)": -15.1, "rev-vdW-DF2": -14.0, "RPBE": -24.1, "ωB97M-V on a cluster": -16.2}, "spread_in_decades": 3.2}, {"celsius": 200, "log10_per_second": {"r²SCAN+rVV10": -11.2, "CCSD(T) on a cluster": -13.3, "HSE06-D3(BJ)": -11.6, "rev-vdW-DF2": -10.8, "RPBE": -18.7, "ωB97M-V on a cluster": -12.5}, "spread_in_decades": 2.5}, {"celsius": 300, "log10_per_second": {"r²SCAN+rVV10": -9.0, "CCSD(T) on a cluster": -10.8, "HSE06-D3(BJ)": -9.4, "rev-vdW-DF2": -8.6, "RPBE": -15.2, "ωB97M-V on a cluster": -10.1}, "spread_in_decades": 2.2}, {"celsius": 400, "log10_per_second": {"r²SCAN+rVV10": -7.4, "CCSD(T) on a cluster": -8.9, "HSE06-D3(BJ)": -7.7, "rev-vdW-DF2": -7.1, "RPBE": -12.7, "ωB97M-V on a cluster": -8.3}, "spread_in_decades": 1.8}]}, {"of": "From the path's start over the saddle. The molecule can desorb instead, so this doesn't rank gases by how readily they react.", "rates": [{"celsius": 100, "log10_per_second": {"r²SCAN+rVV10": -8.3, "CCSD(T) on a cluster": -11.1, "HSE06-D3(BJ)": -9.6, "rev-vdW-DF2": -7.4, "RPBE": null, "ωB97M-V on a cluster": -10.2}, "spread_in_decades": 3.7}, {"celsius": 200, "log10_per_second": {"r²SCAN+rVV10": -4.0, "CCSD(T) on a cluster": -6.2, "HSE06-D3(BJ)": -5.1, "rev-vdW-DF2": -3.3, "RPBE": null, "ωB97M-V on a cluster": -5.5}, "spread_in_decades": 2.9}, {"celsius": 300, "log10_per_second": {"r²SCAN+rVV10": -1.2, "CCSD(T) on a cluster": -3.1, "HSE06-D3(BJ)": -2.1, "rev-vdW-DF2": -0.7, "RPBE": null, "ωB97M-V on a cluster": -2.5}, "spread_in_decades": 2.4}, {"celsius": 400, "log10_per_second": {"r²SCAN+rVV10": 0.7, "CCSD(T) on a cluster": -0.9, "HSE06-D3(BJ)": 0.0, "rev-vdW-DF2": 1.2, "RPBE": null, "ωB97M-V on a cluster": -0.3}, "spread_in_decades": 2.1}]}]}, "notes": ["A separate search over sites and conformers found no product of this equation alone that lies more than 0.05 eV below this path's.", "HSE06-D3(BJ)'s exact exchange is on VASP's coarser grid (PRECFOCK = Fast). "], "states": {"about": "All of these are r²SCAN+rVV10's, unless a key names another method. An atom's number is its place in the cell, and a bonded neighbour is any atom within about 1.3 times the sum of the covalent radii, which at a saddle can be a mere contact. Energies count from the surface before the step, with any arriving gas far away. An imaginary wavenumber is from DFT's curvature along a direction that the optimiser's model gave, so its size is roughly a lower limit. Stiff vibrations are the harmonic ones above 1300 cm⁻¹, of the atoms around the reacting bonds alone. A slab's gap and edges are those of the whole thin slab at its k-points, surface states and underside included, so they aren't the material's own. Where a molecule has no bound empty level, its LUMO is a state of its box. The dipole is the whole cell's, and is positive where its positive end is on top. Bader's charges are from VASP's smooth valence density, in basins that critic2 found, and in tests lay up to 0.23 e from those of our DFT code (about 6% of Si's, and 10% of H's). ", "in_order": [{"state": "the surface before the step", "is": "a minimum", "lengths_Å": {"O98–H102": 0.97}, "stiff_vibrations_per_cm": [3705], "bonded_neighbours_Å": {"O98": "H102 0.97, Si74 1.63", "H102": "O98 0.97"}, "bader_charges_e": {"O98": -1.49, "H102": 0.69}, "gap_eV": {"r²SCAN+rVV10": 6.71, "HSE06-D3(BJ)": 7.75}, "band_edges_from_the_vacuum_eV": {"r²SCAN+rVV10": {"highest_filled": -8.31, "lowest_empty": -1.59}, "HSE06-D3(BJ)": {"highest_filled": -9.19, "lowest_empty": -1.44}}, "dipole_e_Å": -0.1}, {"state": "the arriving gas", "is": "a molecule of SiC₂H₈", "lengths_Å": {"Si113–H114": 1.49}, "bonded_neighbours_Å": {"Si113": "H114 1.49, H115 1.49, C120 1.87, C116 1.87", "H114": "Si113 1.49"}, "bader_charges_e": {"Si113": 2.69, "H114": -0.67}, "homo_lumo_gap_eV": {"r²SCAN+rVV10": 7.64, "HSE06-D3(BJ)": 7.96}}, {"state": "the path's start", "is": "a minimum", "energy_eV": -0.4, "lengths_Å": {"H102–H114": 1.7, "Si113–O98": 3.52, "O98–H102": 0.97, "Si113–H114": 1.5}, "bonded_neighbours_Å": {"O98": "H102 0.97, Si74 1.63", "H102": "O98 0.97", "Si113": "H115 1.48, H114 1.50, C120 1.86, C116 1.87", "H114": "Si113 1.50"}, "bader_charges_e": {"O98": -1.5, "H102": 0.67, "Si113": 2.69, "H114": -0.67, "sum over the atoms from the gas": 0.04}, "gap_eV": {"r²SCAN+rVV10": 6.58, "HSE06-D3(BJ)": 7.4}, "dipole_e_Å": -0.03}, {"state": "the saddle", "is": "a saddle", "energy_eV": 1.18, "lengths_Å": {"H102–H114": 0.9, "Si113–O98": 2.14, "O98–H102": 1.37, "Si113–H114": 1.71}, "angles_deg": {"O98–H102–H114": 152, "Si113–H114–H102": 82, "H102–O98–Si113": 57, "H114–Si113–O98": 69}, "imaginary_wavenumber_per_cm": 915, "bonded_neighbours_Å": {"O98": "Si74 1.61, Si113 2.14", "H102": "H114 0.90, Si113 1.82", "Si113": "H115 1.50, H114 1.71, H102 1.82, C120 1.85, C116 1.85, O98 2.14", "H114": "H102 0.90, Si113 1.71"}, "bader_charges_e": {"O98": -1.52, "H102": 0.36, "Si113": 2.76, "H114": -0.42}, "gap_eV": {"r²SCAN+rVV10": 5.79, "HSE06-D3(BJ)": 6.59}, "dipole_e_Å": 0.09}, {"state": "the path's end", "is": "a minimum", "energy_eV": -1.27, "lengths_Å": {"H102–H114": 0.75, "Si113–O98": 1.66, "O98–H102": 4.11, "Si113–H114": 3.54}, "bonded_neighbours_Å": {"O98": "Si74 1.61, Si113 1.66", "H102": "H114 0.75", "Si113": "H115 1.48, O98 1.66, C120 1.86, C116 1.86", "H114": "H102 0.75"}, "bader_charges_e": {"O98": -1.64, "H102": 0.03, "Si113": 2.86, "H114": -0.03}, "gap_eV": {"r²SCAN+rVV10": 6.24, "HSE06-D3(BJ)": 7.1}, "dipole_e_Å": 0.05}, {"state": "the surface after the step", "is": "a minimum", "lengths_Å": {"Si113–O98": 1.66}, "bonded_neighbours_Å": {"O98": "Si74 1.61, Si113 1.66", "Si113": "H115 1.49, O98 1.66, C116 1.86, C120 1.86"}, "bader_charges_e": {"O98": -1.64, "Si113": 2.86}, "gap_eV": {"r²SCAN+rVV10": 6.23, "HSE06-D3(BJ)": 7.08}, "band_edges_from_the_vacuum_eV": {"r²SCAN+rVV10": {"highest_filled": -7.64, "lowest_empty": -1.41}, "HSE06-D3(BJ)": {"highest_filled": -8.32, "lowest_empty": -1.24}}, "dipole_e_Å": 0.05}, {"state": "the leaving gas", "is": "a molecule of H₂", "lengths_Å": {"H102–H114": 0.74}, "stiff_vibrations_per_cm": [4378], "bonded_neighbours_Å": {"H102": "H114 0.74", "H114": "H102 0.74"}, "bader_charges_e": {"H102": 0.03, "H114": -0.03}, "homo_lumo_gap_eV": {"r²SCAN+rVV10": 10.86, "HSE06-D3(BJ)": 11.46}}]}, "structures": {"about": "Positions in Å of the reacting groups and the atoms that hold them, with the vacuum along +z. The slab is periodic in its plane, so two bonded atoms may be printed a cell apart. The minima and saddles are r²SCAN+rVV10's.", "the path's start": "Si74 1.16 10.63 12.37; O98 1.32 11.42 13.79; H102 1.24 10.92 14.62; Si113 -0.50 9.89 16.39; H114 0.96 10.10 16.08; H115 -0.55 9.60 17.85; C116 -1.42 11.46 16.00; H117 -1.34 11.71 14.94; H118 -1.02 12.31 16.58; H119 -2.48 11.36 16.24; C120 -1.11 8.44 15.40; H121 -2.16 8.25 15.61; H122 -0.54 7.53 15.63; H123 -1.02 8.64 14.33", "the saddle": "Si74 1.16 10.65 12.42; O98 1.23 11.36 13.86; H102 2.18 11.23 14.84; Si113 0.76 10.73 15.85; H114 2.42 11.08 15.70; H115 1.20 10.53 17.27; C116 -0.47 12.12 15.96; H117 -1.06 12.21 15.04; H118 0.02 13.08 16.15; H119 -1.14 11.93 16.80; C120 0.21 9.05 15.30; H121 -0.36 8.59 16.11; H122 1.07 8.40 15.10; H123 -0.41 9.08 14.40", "the path's end": "Si74 1.16 10.58 12.39; O98 1.21 11.22 13.87; H102 4.00 9.03 15.94; Si113 0.60 10.82 15.37; H114 3.77 9.61 16.36; H115 1.71 11.03 16.32; C116 -0.79 11.98 15.78; H117 -1.62 11.89 15.07; H118 -0.46 13.02 15.80; H119 -1.19 11.74 16.77; C120 0.03 9.05 15.36; H121 -0.38 8.78 16.34; H122 0.85 8.36 15.14; H123 -0.76 8.90 14.62"}, "run_times": ["search for the step's paths with the learned potential PET-MAD and D3(BJ) (123 atoms): 3,543 s on 16 vCPUs (AMD EPYC).", "first guesses at the step's saddles with the learned potential PET-MAD and D3(BJ) (123 atoms): 460 s on 16 vCPUs (AMD EPYC).", "searches for saddles and their ends with a learned potential, and not DFT, 3 runs (123 atoms): 33 to 140 s each on one shared H100.", "relaxations with a learned potential, and not DFT, 2 runs (121 to 123 atoms): 35 to 41 s each on one shared H100.", "checks of the proposed structures with the learned potential PET-MAD and D3(BJ), 2 runs (123 atoms): 45 to 197 s each on 8 vCPUs (AMD EPYC, Intel Xeon).", "search for the lowest product with the learned potential PET-MAD and D3(BJ) (123 atoms): 875 s on 16 vCPUs (AMD EPYC).", "single points of a molecule or a capped cluster in HSE06-D3(BJ), ωB97M-V, r²SCAN+rVV10, in a triple-zeta basis, in PySCF, 7 runs (2 to 17 atoms): 7 to 91 s each on 8 vCPUs (AMD EPYC, Intel Xeon).", "CCSD(T) of a molecule or a capped cluster in a triple-zeta basis, with MP2 in a quadruple-zeta one, in PySCF, 7 runs (2 to 17 atoms): 6 to 113 s each on 8 vCPUs (AMD EPYC)."]}